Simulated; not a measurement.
{"formula": "HfRhBi", "space_group": "F-43m", "property": "Seebeck coefficient against doping and temperature", "of": {"carriers": "holes"}, "method": {"name": "Boltzmann equation at a constant relaxation time, on HSE06's bands with spin–orbit coupling, as our own script fitted them to its levels and r²SCAN's", "program": "The DFT code and BoltzTraP2 26.3.1", "known_error": "In our tests on 16 doped crystals with gaps under 1 eV in r²SCAN, it missed 66 measured coefficients by 20 μV/K in the median, and nine in ten by under 70."}, "notes": ["BoltzTraP2 interpolated the bands from 105 k-points that symmetry leaves distinct, and misses further points near the edges by about 2 meV.", "In an intermetallic compound of a transition metal, HSE06 can make the gap far too wide.", "Each mass is that of one parabolic band with as many holes and the same conductivity or Seebeck coefficient. Those are of the holes alone, and count the undoped crystal's own among them.", "While one sign of carrier conducts, the coefficient depends on how the relaxation time changes with energy, and not on its length. The second set of values has scattering in proportion to the density of states, which in doped crystals missed measurements by more, nearly always falling short, and sometimes had the wrong sign.", "Doping only moves the Fermi level in the static crystal's bands, which is crude at 10²¹ per cm³. Phonon drag and polarons are left out, and whether the crystal can be so doped or so heated isn't calculated.", "The remaining notes are on the crystal's structure and ground state.", "The ground state's two gaps alone don't show whether spin–orbit coupling has inverted the bands.", "Without spin–orbit coupling, the gap in r²SCAN of a compound of Pb, Bi or Po can be far wider than the real one, as it is in PbTe and Bi₂Te₃."], "caution": "Some of these results are doubtful; see the notes after them.", "values": {"net_doping_per_cm3": [1e+18, 1e+19, 1e+20, 1e+21], "seebeck_coefficient_microvolt_per_K": {"300 K": [492, 298, 130, 38], "600 K": [589, 393, 205, 73], "900 K": [383, 447, 259, 107]}, "seebeck_coefficient_with_scattering_by_density_of_states_microvolt_per_K": {"300 K": [428, 238, 91, 15], "600 K": [524, 333, 152, 30], "900 K": [-18, 369, 196, 48]}, "conductivity_over_relaxation_time_1e18_per_ohm_m_s": {"300 K": [0.045, 0.45, 4.5, 40], "600 K": [0.045, 0.45, 4.5, 40], "900 K": [0.065, 0.44, 4.3, 39]}, "undoped_seebeck_coefficient_microvolt_per_K": {"600 K": -119, "900 K": -51}, "undoped_seebeck_coefficient_with_scattering_by_density_of_states_microvolt_per_K": {"600 K": -534, "900 K": -332}, "undoped_conductivity_over_relaxation_time_1e18_per_ohm_m_s": {"600 K": 0.0023, "900 K": 0.051}, "undoped_carriers_of_each_sign_per_cm3": {"600 K": 2e+16, "900 K": 5e+17}, "fermi_level_below_the_valence_band_top_eV": {"300 K": [-0.08, -0.02, 0.07, 0.32], "600 K": [-0.22, -0.1, 0.04, 0.31], "900 K": [-0.37, -0.2, -0.01, 0.29]}, "conductivity_mass_in_electron_masses": {"300 K": [0.62, 0.63, 0.62, 0.7], "600 K": [0.63, 0.63, 0.63, 0.71], "900 K": [0.65, 0.65, 0.65, 0.73]}, "seebeck_mass_in_electron_masses": {"300 K": [0.99, 1.0, 1.1, 1.3], "600 K": [1.1, 1.1, 1.1, 1.3], "900 K": [1.1, 1.1, 1.1, 1.3]}, "highest_power_factor_over_relaxation_time_1e10_W_per_m_K2_s": {"300 K": 7.7, "600 K": 22, "900 K": 45}, "doping_at_that_power_factor_per_cm3": {"300 K": 1e+20, "600 K": 3e+20, "900 K": 1e+21}, "seebeck_coefficient_at_that_power_factor_microvolt_per_K": {"300 K": 120, "600 K": 121, "900 K": 107}, "gap_of_these_bands_eV": 0.76}, "structure": {"cell": {"a": 6.379}, "sites": [["Hf", "4a", 0, 0, 0], ["Rh", "4c", 0.25, 0.25, 0.25], ["Bi", "4b", 0.5, 0.5, 0.5]], "relaxed_in": "r²SCAN", "starting_structure": "a calculated one, made by putting other elements into a structure from the Materials Project or the Crystallography Open Database and relaxing it with the learned potential PET-OMat"}, "ground_state": {"method": "r²SCAN", "program": "dft", "energy_above_hull_meV_per_atom": 0, "magnetic_order": "none"}, "notes_on_the_results": {"notes": ["The bands are r²SCAN's, corrected by a fit to HSE06's own levels at 49 k-points. Near the edges the fit misses a point that is left out of it by about 4 meV, on average.", "The bands have a gap of 0.76 eV, against a gap of 0.54 eV in r²SCAN with spin–orbit coupling.", "Within 0.3 eV of their top, the valence bands have maxima at Γ (one valley, shared by 2 bands) and at Γ (one valley, 0.28 eV lower).", "The undoped crystal's own electrons and holes change the coefficient by 10 μV/K or more up to 10¹⁸ per cm³ at 900 K, and the second set's often at heavier doping and lower temperature too. Those values hang on the gap, and on giving electrons and holes the same relaxation time.", "The undoped values hang on the gap, and the coefficient above all on the assumption that electrons and holes have the same relaxation time. At 600 K they hold only for a perfect crystal, since a real one's defects can outnumber so few carriers. At 300 K the gap is too wide for the sums to give them.", "The highest power factor is sought among the dopings of 10¹⁷ to 10²¹ per cm³ that give the coefficient the carriers' own sign, and leave the Fermi level within 0.5 eV of the gap. At 900 K it is still rising at one of those limits."]}, "run_times": {"this_property": ["r²SCAN+SOC single point with band energies, 8 runs (3 atoms, 7×7×7 k-mesh): from 10 s (bands at 29 k-points) to 20 s (bands at 26 k-points) on 4 vCPUs, summing to 1.9 min.", "Gaussian-process model of a hybrid's correction to the bands, 3 runs: 1 to 2 s each on 4 vCPUs (Intel Xeon), summing to 5 s.", "HSE06+SOC single point with band energies, 2 runs (3 atoms, 5×5×5 k-mesh, light settings): 40 s (bands at 17 k-points) and 49 s (bands at 22 k-points) on 16 vCPUs (AMD EPYC).", "BoltzTraP2, band interpolation and Boltzmann transport (3 atoms, 8 bands, 105 irreducible k-points): 12 s on 4 vCPUs (Intel Xeon).", "BoltzTraP2, band interpolation and search for valleys (3 atoms, 8 bands, 105 irreducible k-points): 11 s on 4 vCPUs (Intel Xeon).", "Together these used 33 vCPU-minutes."]}}